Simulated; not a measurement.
{"formula": "ZnAl2Cl8", "space_group": "C2/m", "property": "effective masses", "method": {"name": "r²SCAN+rVV10 without spin–orbit coupling or phonons, as the bare bands' conductivity masses, averaged over each edge's carriers at 300 K", "program": "The DFT code and BoltzTraP2 26.3.1", "known_error": "We have no test on bands as narrow as its holes', whose masses depend strongly on the functional, and whose real carriers often hop as small polarons, while in our tests the electrons' masses of 12 semiconductors were 8% off HSE06's."}, "notes": ["A carrier's mass is the harmonic mean over directions.", "The distance to the next band is the least at one k-point, among the states within 0.1 eV of the edge.", "The remaining notes are on the crystal's structure and ground state.", "The gap of a halide in r²SCAN+rVV10 is typically 25 to 35% too narrow, by our tests."], "caution": "The crystal's structure or ground state is in some doubt; see the notes after the results.", "structure": {"cell": {"a": 12.563, "b": 7.513, "c": 5.877, "beta": 92.57}, "sites": [["Zn", "2a", 0, 0, 0], ["Al", "4i", 0.1762, 0, 0.6272], ["Cl", "4i", 0.1674, 0, 0.2596], ["Cl", "4i", 0.3376, 0, 0.7325], ["Cl", "8j", 0.0858, 0.22, 0.7651]], "relaxed_in": "r²SCAN+rVV10", "starting_structure": "a calculated one from the Alexandria database"}, "values": {"electron_mass_mₑ": 0.93, "electron_masses_by_direction_mₑ": {"at 16° from a": 0.69, "along b": 1.1, "at 16° from the normal to the ab plane": 1.2}, "electron_density_of_states_mass_mₑ": 0.88, "effective_density_of_conduction_states_at_300_K_per_cm3": 2.1e+19, "conduction_bottom_at": "Γ", "distance_to_the_next_conduction_band_eV": 1.34, "hole_mass_mₑ": 4.3, "hole_masses_by_direction_mₑ": {"along b": 2.1, "at 9° from c": 5.3, "at 9° from the normal to the bc plane": 20}, "hole_density_of_states_mass_mₑ": 7.1, "effective_density_of_valence_states_at_300_K_per_cm3": 4.7e+20, "valence_top_at": "Γ", "distance_to_the_next_valence_band_eV": 0.0}, "ground_state": {"method": "r²SCAN+rVV10", "program": "dft", "energy_above_hull_meV_per_atom": 39, "magnetic_order": "none"}, "notes_on_the_results": {"notes": ["The remaining notes are on the crystal's structure and ground state.", "The crystal's relaxation moved far from the starting structure.", "Another structure of this formula, one built by analogy with a form of MgAl₂Cl₈, in space group C2/c, lies 6 meV per atom below the crystal."]}, "run_times": {"this_property": ["r²SCAN+rVV10 single point with band energies, 5 runs (11 atoms, 30 k-points): from 7 s (bands at 57 k-points) to 18 s (bands at 287 k-points) on 16 vCPUs, summing to 52 s.", "BoltzTraP2, band interpolation and Boltzmann transport (11 atoms, 6 bands, 569 irreducible k-points): 8 s on 4 vCPUs (AMD EPYC).", "Together these used 14 vCPU-minutes."]}}